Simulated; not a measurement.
{"formula": "ThOSe", "space_group": "P4/nmm", "property": "relaxed structure and ground state", "method": {"name": "PBE", "program": "dft", "in_general": "The crystal is relaxed with density functional theory in a plane-wave PAW code, using PBE, a GGA functional, with spin. DFT starts from a learned potential's guess (PET-MAD or PET-OMat) where that lies near the starting structure, and from the starting structure too where the guess goes far. A few collinear magnetic orders are tried wherever a moment survives, and the relaxation keeps the starting symmetry unless such an order lowers it. All this is at 0 K, for perfectly ordered crystals, without zero-point energy, spin–orbit coupling, a Hubbard U or long-range dispersion forces."}, "notes": ["Thorium has no stable isotope, so this crystal is radioactive."], "structure": {"origin_choice": 2, "cell": {"a": 4.038, "c": 7.104}, "sites": [["Th", "2c", 0.25, 0.25, 0.1874], ["O", "2a", 0.75, 0.25, 0], ["Se", "2c", 0.25, 0.25, 0.6363]], "relaxed_in": "PBE", "starting_structure": "a measured one from the Crystallography Open Database", "before_relaxation": {"space_group": "P4/nmm", "origin_choice": 2, "cell": {"a": 4.018, "c": 7.02}, "sites": [["Th", "2c", 0.25, 0.25, 0.1896], ["O", "2a", 0.75, 0.25, 0], ["Se", "2c", 0.25, 0.25, 0.6367]]}}, "values": {"volume_Å3_per_atom": 19.31, "density_g_per_cm3": 9.38, "formation_energy_eV_per_atom": -2.905, "band_gap_eV": 0.79, "least_direct_gap_eV": 0.79, "magnetic_order": "none"}, "measured": ["Measured at 100 K: a = 4.018 Å and c = 7.020 Å (Koscielski et al., Inorganic Chemistry, 2012; COD 4329800). The relaxed volume is 2.2% larger. In the measured cell, the relaxed fractional coordinates put every atom within 0.02 Å of its measured place."], "notes_on_the_results": {"notes": ["Relaxed ThOSe: space group P4/nmm, 6 atoms in the primitive cell, 19.31 Å³ per atom, 9.38 g/cm³", "Neighbours: Th has 4 O at 2.42 Å and 5 Se (4 at 3.12 and 1 at 3.19 Å) [1 more Se at 3.92 Å]. O has 4 Th at 2.42 Å. Se has 5 Th (4 at 3.12 and 1 at 3.19 Å). The shortest Th–Th distance is 3.90 Å.", "Formation energy: −2.905 eV per atom, from fcc Th (space group Fm-3m), O₂ molecules and trigonal Se (space group P3_121).", "Magnetism: no moments survive from a start with parallel spins.", "Band gap (PBE): 0.79 eV, direct, at Γ."]}, "run_times": {"this_calculation": ["PBE single point, 3 runs (6 atoms): from 5 s (72 k-points, spin-polarised) to 7 s (384 k-points) on 4 vCPUs, summing to 17 s.", "PBE relaxation (6 atoms, 150 k-points, 6 steps): 7 s on 4 vCPUs (AMD EPYC).", "PBE single point with band energies, 2 runs (6 atoms, 192 k-points): 4 s (bands at 3 k-points) and 8 s (bands at 123 k-points) on 4 vCPUs.", "Together these used 2.4 vCPU-minutes."]}}